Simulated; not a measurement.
{"formula": "LiAg2Ge", "space_group": "Fm-3m", "property": "Bader charges", "method": {"name": "r²SCAN, with Bader's analysis of the density", "program": "our DFT code", "known_error": "In our tests on over 100 crystals, our DFT code's and VASP's mean charges of an element differed by 0.01 e in the median, and by about 0.3 e at most, in perchlorates, where our DFT code's match a calculation with all the electrons."}, "notes": ["A Bader charge is not an oxidation state: in a salt it's usually smaller, and in an alloy it also counts how the atoms share the space.", "Our own script averages the atoms' charges, and gives any maximum of the density on a bond between two like atoms of a non-metal or metalloid to those atoms.", "Electrons between the atoms, as in an electride, count as an atom's unless the density has a maximum there."], "structure": {"cell": {"a": 6.361}, "sites": [["Li", "4a", 0, 0, 0], ["Ag", "8c", 0.25, 0.25, 0.25], ["Ge", "4b", 0.5, 0.5, 0.5]], "relaxed_in": "r²SCAN", "starting_structure": "a measured one from the Crystallography Open Database"}, "values": {"mean_charges_e": {"Li": 0.87, "Ag": -0.3, "Ge": -0.26}, "mean_basin_volumes_Å3": {"Li": 3.5, "Ag": 20.7, "Ge": 19.4}}, "ground_state": {"method": "r²SCAN", "program": "our DFT code", "energy_above_hull_meV_per_atom": 48, "magnetic_order": "none"}, "run_times": {"this_property": ["Our DFT code, r²SCAN single point with Bader charges (4 atoms, 15×15×15 k-mesh): 9 s on 4 vCPUs (AMD EPYC)."]}}